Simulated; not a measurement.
{"formula": "Ag5Zn2Ga5", "space_group": "C2/m", "property": "relaxed structure and formation energy", "method": {"name": "r²SCAN", "program": "dft", "known_error": "On alloys and other crystals with few anions or none in our tests, it missed measured formation enthalpies by 0.05 eV per atom and volumes by 1.5% on average. Its competing phases and elements may have used any of our builds. Put on one zero, their energies agreed within 0.13 meV per atom in nine of ten, but about one magnetic run in fifty ended in another state."}, "notes": ["A learned potential took the relaxation's first steps, and DFT finished it. No distortion of lower symmetry was looked for, except any that an order of spins or orbitals brings, so the crystal may be unstable against one.", "The hull is built from a list of measured and predicted phases of these elements, in the same method. Most of those were relaxed by a learned potential and then loosely by DFT, which in a few left the potential's cell as it was.", "In our tests the cohesive energies of 22 transition metals missed by 0.4 eV per atom on average, and a compound carries its elements' errors in proportion.", "The states at the Fermi level are averaged over about 0.1 eV.", "A label such as Ag1 counts that element's sites, in the structure's order.", "The formation energy is relative to fcc Ag, hcp Zn and α-Ga.", "Our list of phases has no other structure of this formula, so none was compared."], "structure": {"cell": {"a": 11.847, "b": 4.618, "c": 7.971, "beta": 105.59}, "sites": [["Ag", "2a", 0, 0, 0], ["Ag", "4i", 0.2048, 0, 0.8889], ["Ag", "4i", 0.2346, 0, 0.265], ["Zn", "4i", 0.0231, 0, 0.3476], ["Ga", "2d", 0, 0.5, 0.5], ["Ga", "4i", 0.3092, 0, 0.6138], ["Ga", "4i", 0.4279, 0, 0.1197]], "relaxed_in": "r²SCAN", "before_relaxation": {"source": "a calculated one from the Alexandria database", "space_group": "C2/m", "cell": {"a": 11.962, "b": 4.722, "c": 8.047, "beta": 105.97}, "sites": [["Ag", "2a", 0, 0, 0], ["Ag", "4i", 0.2044, 0, 0.8881], ["Ag", "4i", 0.2352, 0, 0.2625], ["Zn", "4i", 0.0264, 0, 0.3507], ["Ga", "2d", 0, 0.5, 0.5], ["Ga", "4i", 0.3045, 0, 0.6126], ["Ga", "4i", 0.4295, 0, 0.1205]]}}, "values": {"formation_energy_eV_per_atom": 0.053, "energy_above_hull_meV_per_atom": 79, "cohesive_energy_eV_per_atom": 2.57, "band_gap_eV": 0.0, "states_at_fermi_level_per_eV_per_atom": 0.27, "unenhanced_sommerfeld_coefficient_mJ_per_K2_per_mol_of_atoms": 0.63, "density_g_per_cm3": 8.05, "volume_Å3_per_atom": 17.5, "magnetic_order": "none", "dimensions_of_bonding": 3, "is_polar": false, "nearest_neighbours_Å": {"Ag–Ga": 2.61, "Zn–Zn": 2.63, "Ga–Ga": 2.65, "Ag–Zn": 2.71}, "neighbours": {"Ag1": "2 Zn at 2.71 Å, 4 Ga at 2.72 Å and 4 Ag (2 at 2.80 and 2 at 3.01 Å)", "Ag2": "4 Ga (3 at 2.78 and 1 at 2.79 Å), 6 Ag (3 at 2.80, 1 at 2.92 and 2 at 2.93 Å) and 1 Zn at 2.85 Å", "Ag3": "5 Ga (4 at 2.61 to 2.83 and 1 at 3.20 Å), 1 Zn at 2.76 Å and 4 Ag (2 at 2.80, 1 at 2.92 and 1 at 3.01 Å)", "Zn": "1 Zn at 2.63 Å, 6 Ga (2 at 2.66, 2 at 2.97 and 2 at 3.01 Å) and 3 Ag (1 at 2.71, 1 at 2.76 and 1 at 2.85 Å)", "Ga1": "4 Ga (2 at 2.65 and 2 at 2.92 Å), 4 Zn at 2.66 Å and 2 Ag at 3.20 Å", "Ga2": "4 Ag (2 at 2.61, 1 at 2.68 and 1 at 2.79 Å), 4 Ga (1 at 2.65, 2 at 3.04 and 1 at 3.26 Å) and 2 Zn at 3.01 Å", "Ga3": "6 Ag (2 at 2.72, 3 at 2.78 and 1 at 2.83 Å), 3 Ga (1 at 2.88, 1 at 2.92 and 1 at 3.26 Å) and 2 Zn at 2.97 Å"}, "lowest_mixture_of_other_formulas": [{"formula": "Ag4ZnGa", "space_group": "Pnma", "share_of_atoms": 0.523, "formation_energy_eV_per_atom": -0.036, "structure_is_from": "Alexandria"}, {"formula": "Ga", "share_of_atoms": 0.33}, {"formula": "Ag6Zn7", "space_group": "R-3m", "share_of_atoms": 0.148, "formation_energy_eV_per_atom": -0.052, "structure_is_from": "Alexandria"}], "energy_above_that_mixture_meV_per_atom": 79}, "notes_on_the_results": {"notes": ["No lower state came from starting with parallel spins."]}, "run_times": {"relaxation_and_ground_state": ["The learned potential PET-MAD, first guess at the structure, which DFT may not use (12 atoms): 21 s on 4 vCPUs (AMD EPYC).", "r²SCAN single point, 2 runs (12 atoms): 23 s (192 k-points, light settings) and 28 s (50 k-points, spin-polarised) on 4 vCPUs (Intel Xeon).", "r²SCAN single point, 3 runs (12 atoms): from 6 s (192 k-points, spin-polarised, light settings) to 20 s (480 k-points) on 16 vCPUs, summing to 36 s.", "r²SCAN relaxation, 2 runs (12 atoms): 22 s (480 k-points, 7 steps) and 27 s (192 k-points, 6 steps) on 16 vCPUs.", "r²SCAN single point with band energies (12 atoms, 240 k-points, bands at 290 k-points): 41 s on 16 vCPUs (Intel Xeon).", "Together these used 38 vCPU-minutes."]}}